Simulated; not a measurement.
{"formula": "Cu2CdGeTeS3", "space_group": "Cm", "property": "point defect", "of": {"defect": "interstitial H"}, "method": {"name": "r²SCAN supercell at one k-point, searched from several starting structures in PBEsol, corrected for its size, and set against HSE06's band edges", "program": "VASP 6.6.1, with our DFT code for the band edges and the permittivity, and pydefect 0.10.1 for the correction", "known_error": "Hydrogen's levels were 0.07 eV from measured ones on average in eight semiconductors; formation energies were 0.5 eV off for Schottky and Frenkel pairs, nearly all in halides, and a like calculation of neutral oxygen vacancies was 0.8 eV off."}, "notes": ["Charges from +1 to −1 were calculated, in a supercell of 48 atoms whose images lie 10.4 Å apart. There, at one mean-value k-point, away from Γ, VASP relaxed 14 defect structures with PBEsol, and then, with r²SCAN, the best at each charge that the defect held. A relaxation stops, often at its first step in the second functional, once it is predicted to gain under 4 meV more in the first or 8 meV in the second, and that gain is counted. One that runs out of steps may have up to 50 meV left. The size correction (after Kumagai and Oba) uses a static permittivity of 11.2 to 11.7 by axis, from our DFT code's perturbation theory with r²SCAN. That functional gives this crystal a direct gap of only 0.50 eV, so the permittivity is a rough one, from a coarse k-mesh that avoids the points of high symmetry.", "H₂ is taken as no richer than at 1000 K and 1 bar, and all else is at 0 K. Steam and hydrogen's other gaseous compounds are counted only as solids at 0 K, so in a crystal that hydrogen reduces easily the true formation energy is higher.", "Only its likeliest places were calculated, so a lower one may have been missed. Only the nearest neighbours are listed, so longer bonds may be left out.", "The remaining notes are on the crystal's structure and ground state.", "r²SCAN puts Cu's and Ag's filled d levels too high, so such a compound's gap is typically 0.6 to 1.1 eV too narrow, and can close."], "caution": "Some of these results are doubtful; see the notes after them.", "structure": {"cell": {"a": 8.033, "b": 7.992, "c": 6.672, "beta": 125.58}, "sites": [["Cu", "4b", 0, 0.2234, 0], ["Cd", "2a", 0.4881, 0, 0.4547], ["Ge", "2a", 0.9656, 0, 0.4669], ["Te", "2a", 0.3575, 0, 0.7596], ["S", "2a", 0.8784, 0, 0.7346], ["S", "4b", 0.3474, 0.2754, 0.2073]], "relaxed_in": "r²SCAN", "starting_structure": "a calculated one from the Open Quantum Materials Database"}, "values": {"host_band_gap_eV": 1.2, "stable_charges": [1, 0], "transition_levels": [{"charges": "+1/0", "above_valence_band_eV": 0.86, "below_conduction_band_eV": 0.34}], "formation_energy_with_fermi_level_at_valence_band_top_eV": {"+1": 0.93, "0": 1.79, "-1": 3.01}, "formation_energy_with_fermi_level_in_mid_gap_eV": 1.53, "growth_for_these_energies": {"favours_the_defect": "most", "chemical_potentials_from_elements_at_0_K_eV": {"H": -0.71}, "in_equilibrium_with": ["H₂ gas at 1000 K and 1 bar"]}, "unpaired_electrons": {"+1": 0, "0": 1}, "capture_of_a_carrier": {"charge_before": 0, "captures": "hole", "zero_phonon_line_eV": 0.86, "relaxation_energy_eV": 0.43, "mean_phonon_energy_meV": null, "huang_rhys_factor": null, "classical_barrier_to_nonradiative_capture_eV": null, "emission_peak_if_radiative_eV": 0.43, "emission_width_at_300_K_eV": 0.36}}, "ground_state": {"method": "r²SCAN", "program": "our DFT code", "energy_above_hull_meV_per_atom": 41, "magnetic_order": "none"}, "notes_on_the_results": {"notes": ["Aligned by the mean electrostatic potential, HSE06's valence-band top lies 0.57 eV below r²SCAN's, and its conduction-band bottom 0.12 eV above r²SCAN's, whose gap is 0.51 eV with the supercell's settings. These values leave out spin–orbit coupling, which hardly changes the ground state's gap. Unless it is said below, a deep level stays put while those edges move, so its depth changes by that edge's shift.", "No negative state was found to be stable in the gap (though the crossing (0/−1) lies only 0.01 eV inside the conduction band).", "At a charge of +1, it has 1 S at 1.36 Å. At a charge of 0, with one unpaired electron and 51% of the atoms' spin on two Cu, it has 2 Cu at 1.65 Å.", "At a charge of 0 the defect can capture a hole from the valence-band top, which frees 0.86 eV. The atoms then rearrange, by 10.8 amu^½ Å in mass-weighted distance, and give 0.43 eV to phonons, so the emission peaks at 0.43 eV. An atom moves by 1.5 Å or more, so that distance is too long if a like site lies nearer. By the forces that set off that motion, the phonons' mean energy is 22 meV, and so the Huang–Rhys factor is 20. That makes the band 0.23 eV wide at half its height in the cold, and 0.36 eV at 300 K. The two states' parabolas cross 0.11 eV up, which is the classical barrier to capture without light. Any error in HSE06's gap passes into these energies. One pair of parabolas doesn't describe so long a move, so the phonons' energy, the Huang–Rhys factor and the barrier can't be trusted. In our tests in GaN, this method's emission peaks were 0.15 to 0.9 eV too low."]}, "run_times": {"this_property": ["Our DFT code, r²SCAN single point (8 atoms, 60 k-points): 6 s on 4 vCPUs (AMD EPYC).", "Our DFT code, HSE06 single point with band energies (8 atoms, 80 k-points, bands at 1 k-point): 44 s on 16 vCPUs (AMD EPYC).", "Our DFT code, r²SCAN single point with band energies (8 atoms, 5×5×5 k-mesh, bands at 4 k-points): 11 s on 4 vCPUs (AMD EPYC).", "Our DFT code, r²SCAN DFPT permittivity and Born charges with their ground state (8 atoms, 48 k-points): 69 s on 16 vCPUs (AMD EPYC).", "Our DFT code, r²SCAN DFPT Γ-point phonons with their ground state (8 atoms, 48 k-points): 9.9 min on 16 vCPUs (AMD EPYC).", "pydefect, finite-size charge corrections, 16 runs: 1 to 3 s each on 4 vCPUs (AMD EPYC), summing to 34 s.", "Its runs, timed or not, include those on the perfect crystal, and any on an element, but not those behind its hull of competing phases."]}}